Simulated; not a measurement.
{"formula": "Y5MgAl3", "space_group": "P6_3/mcm", "property": "relaxed structure and formation energy", "method": {"name": "r²SCAN", "program": "dft", "known_error": "On alloys and other crystals with few anions or none in our tests, it missed measured formation enthalpies by 0.05 eV per atom and volumes by 1.5% on average. Its competing phases and elements may have used any of our builds. Put on one zero, their energies agreed within 0.13 meV per atom in nine of ten, but about one magnetic run in fifty ended in another state."}, "notes": ["A learned potential took the relaxation's first steps, and DFT finished it. No distortion of lower symmetry was looked for, except any that an order of spins or orbitals brings, so the crystal may be unstable against one.", "The hull is built from a list of measured and predicted phases of these elements, in the same method. Most of those were relaxed by a learned potential and then loosely by DFT, which in a few left the potential's cell as it was.", "In our tests the cohesive energies of 22 transition metals missed by 0.4 eV per atom on average, and a compound carries its elements' errors in proportion.", "The states at the Fermi level are averaged over about 0.1 eV.", "A label such as Y1 counts that element's sites, in the structure's order.", "The formation energy is relative to hcp Y (ferromagnetic in r²SCAN, unlike the real metal; the moments lower that metal by about 40 meV per Y atom), hcp Mg and fcc Al.", "Our list of phases has no other structure of this formula, so none was compared."], "structure": {"cell": {"a": 9.059, "c": 6.525}, "sites": [["Y", "4d", "1/3", "2/3", 0], ["Y", "6g", 0.3065, 0, 0.25], ["Mg", "2b", 0, 0, 0], ["Al", "6g", 0.6442, 0, 0.25]], "relaxed_in": "r²SCAN", "before_relaxation": {"source": "a calculated one from the Alexandria database", "space_group": "P6_3/mcm", "cell": {"a": 9.062, "c": 6.511}, "sites": [["Y", "4d", "1/3", "2/3", 0], ["Y", "6g", 0.308, 0, 0.25], ["Mg", "2b", 0, 0, 0], ["Al", "6g", 0.6452, 0, 0.25]]}}, "values": {"formation_energy_eV_per_atom": -0.335, "energy_above_hull_meV_per_atom": 29, "cohesive_energy_eV_per_atom": 4.01, "band_gap_eV": 0.0, "states_at_fermi_level_per_eV_per_atom": 0.8, "unenhanced_sommerfeld_coefficient_mJ_per_K2_per_mol_of_atoms": 1.89, "density_g_per_cm3": 3.94, "volume_Å3_per_atom": 25.76, "magnetic_order": "none", "dimensions_of_bonding": 3, "is_polar": false, "nearest_neighbours_Å": {"Y–Al": 3.02, "Y–Mg": 3.22, "Y–Y": 3.26}, "neighbours": {"Y1": "8 Y (2 at 3.26 and 6 at 3.55 Å) and 6 Al at 3.35 Å", "Y2": "5 Al (2 at 3.02, 1 at 3.06 and 2 at 3.29 Å), 2 Mg at 3.22 Å and 4 Y at 3.55 Å", "Mg": "6 Y at 3.22 Å and 2 Mg at 3.26 Å", "Al": "9 Y at 3.02 to 3.35 Å"}, "shortest_distances_of_other_pairs_Å": {"Mg–Al": 3.61}, "lowest_mixture_of_other_formulas": [{"formula": "Y3Al2", "space_group": "I4/mcm", "share_of_atoms": 0.556, "formation_energy_eV_per_atom": -0.4, "structure_is_by_analogy": true}, {"formula": "Y2MgAl", "space_group": "Fm-3m", "share_of_atoms": 0.444, "formation_energy_eV_per_atom": -0.319, "structure_is_from": "the Materials Project"}], "energy_above_that_mixture_meV_per_atom": 29}, "notes_on_the_results": {"notes": ["The relaxed crystal is itself among the listed phases, one from Alexandria.", "No lower state came from starting with parallel or opposed spins. The first, coarse run had moments, which died in the relaxation."]}, "run_times": {"relaxation_and_ground_state": ["The learned potential PET-MAD, first guess at the structure, which DFT may not use (18 atoms): 11 s on 4 vCPUs (AMD EPYC).", "r²SCAN single point, 7 runs (18 atoms): from 12 s (96 k-points, light settings) to 46 s (36 k-points, spin-polarised) on 4 vCPUs (AMD EPYC), summing to 3.6 min.", "r²SCAN single point, 4 runs: from 12 s (18 atoms, 288 k-points) to 50 s (36 atoms, 48 k-points, spin-polarised, light settings) on 16 vCPUs (AMD EPYC), summing to 1.7 min.", "r²SCAN relaxation, 2 runs (18 atoms, 96 k-points, spin-polarised, 5 steps): 45 to 49 s each on 16 vCPUs (AMD EPYC).", "r²SCAN single point with band energies (18 atoms, 150 k-points, bands at 68 k-points): 13 s on 16 vCPUs (AMD EPYC).", "Together these used 72 vCPU-minutes."]}}